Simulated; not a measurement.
{"formula": "GaSb", "space_group": "F-43m", "property": "point defect", "of": {"defect": "interstitial Co"}, "method": {"name": "DD-RSH-CAM supercell at one k-point, with the atoms relaxed from where r²SCAN+rVV10 left them after a search in PBEsol, and corrected for its size, with r²SCAN+rVV10's changes of energy in a larger supercell of 128 atoms", "program": "VASP 6.6.1, with our DFT code for the band gap and the permittivities, and pydefect 0.10.1 for the correction", "known_error": "Only four levels of V to Ni in semiconductors were checked, which were 0.5 eV from measured ones on average and up to 1.2; those tests had no larger supercell and no relaxation in the hybrid. This method failed a later check on impurities of many sorts, though it would have passed without the cases in Ge. It missed 6 of 24 measured levels, and we allowed at most a fifth. With each missed one put at a band edge, it was off by 19% of the gap on average, and a guess of mid-gap by 28%. That leaves out 82 more, which it hadn't settled or hadn't been run for. Of the 17 in hosts other than Ge it missed 3, and was off by 14%, against that guess's 25%."}, "notes": ["Charges from +3 to −3 were calculated, in a supercell of 54 atoms whose images lie 12.9 Å apart. There, at one mean-value k-point, away from Γ, VASP relaxed 40 defect structures with PBEsol, and then, with r²SCAN+rVV10, the best at each charge that the defect held. A relaxation stops, often at its first step in the second functional, once it is predicted to gain under 4 meV more in the first or 8 meV in the second, and that gain is counted. One that runs out of steps may have up to 50 meV left. The size correction (after Kumagai and Oba) uses a static permittivity of 16.2. Across a direct gap of only 0.52 eV that permittivity may be too large, and so the correction too small.", "Only its likeliest places were calculated, so a lower one may have been missed.", "The remaining notes are on the crystal's structure and ground state.", "Without spin–orbit coupling, a narrow gap in r²SCAN+rVV10 of a compound of Sb, Te, Hg or Tl can be too wide as well as too narrow.", "With spin–orbit coupling a gap in r²SCAN+rVV10 is usually too narrow, so it needn't be nearer the real one than the gap without."], "caution": "Some of these results are doubtful; see the notes after them.", "values": {"stable_charges": null, "transition_levels": null}, "structure": {"cell": {"a": 6.104}, "sites": [["Ga", "4a", 0, 0, 0], ["Sb", "4c", 0.25, 0.25, 0.25]], "relaxed_in": "r²SCAN+rVV10", "starting_structure": "a calculated one from the Materials Project"}, "ground_state": {"method": "r²SCAN+rVV10", "program": "our DFT code", "energy_above_hull_meV_per_atom": 0, "magnetic_order": "none"}, "notes_on_the_results": {"notes": ["VASP then relaxed the perfect cell and seven of the defect's structures in DD-RSH-CAM, on the same lattice but without dispersion forces. The perfect cell's atoms hardly moved. The valence-band top is the perfect cell's highest level, moved by r²SCAN's step from its k-point to the true top, and the gap of 1.0 eV is DD-RSH-CAM's by our DFT code. These values leave out spin–orbit coupling, which narrows the ground state's gap by 0.22 eV. DD-RSH-CAM's share of exact exchange falls from 100% at short range to 7% at long range, which is the inverse of the crystal's electronic permittivity, and is half way between at 0.4 Å.", "With r²SCAN+rVV10, VASP also relaxed the states that are stable or nearly so in a larger supercell, of 128 atoms whose images lie 17.3 Å apart, and corrected them likewise. That changed their energies by +0.05 eV at +1, +0.13 eV at 0 and +0.21 eV at −1. DD-RSH-CAM wasn't run in that cell, and its energies at those charges are given the same changes.", "Its levels in DD-RSH-CAM aren't settled, since not every run finished soundly.", "Counting from the valence-band top, the study from r²SCAN+rVV10's energies, in HSE06's gap of 0.9 eV, has (+1/0) not settled.", "These further numbers aren't settled. A state at a charge of +3 isn't counted, since some of the charge is in a band. If it is counted, then by DD-RSH-CAM's own states, at +3, +1, −1 and −3, (+3/+1) lies 0.08 eV above the valence-band top. The energy of so spread a hole depends on the cell. At its one k-point, the perfect crystal's highest filled level lies 0.14 eV below the valence-band top, and the hole gains up to 0.11 eV by exchange with itself.", "This defect has settled charges or levels only in r²SCAN+rVV10, so no other functional confirms them."]}, "run_times": {"this_property": ["Our DFT code, r²SCAN DFPT permittivity and Born charges with their ground state (2 atoms, 9×9×9 k-mesh, further k-points of its own for the field's response): 9 s on 4 vCPUs (AMD EPYC 9R45).", "Our DFT code, RPA@r²SCAN dielectric matrix at one q-point with its ground state (2 atoms, 2×2×2 k-mesh, 510 empty bands, 150 eV screening cutoff): 3 s on 4 vCPUs (AMD EPYC).", "Our DFT code, DD-RSH-CAM single point (2 atoms, 7×7×7 k-mesh): 11 s on 16 vCPUs (AMD EPYC).", "Our DFT code, DD-RSH-CAM's screened stand-in single point with band energies (2 atoms, 7×7×7 k-mesh, bands at 3 k-points): 22 s on 16 vCPUs (AMD EPYC).", "Our DFT code, r²SCAN single point, 2 runs (2 atoms): 3 s (6×6×6 k-mesh) and 4 s (9×9×9 k-mesh) on 4 vCPUs (AMD EPYC).", "Our DFT code, r²SCAN single point with band energies, 3 runs (2 atoms, 7×7×7 k-mesh): from 3 s (bands at 9 k-points) to 5 s (bands at 83 k-points) on 4 vCPUs (AMD EPYC), summing to 12 s.", "Our DFT code, HSE06 single point with band energies (2 atoms, 7×7×7 k-mesh, bands at 3 k-points): 19 s on 16 vCPUs (AMD EPYC).", "Our DFT code, r²SCAN DFPT Γ-point phonons, permittivity and Born charges with their ground state (2 atoms, 9×9×9 k-mesh, further k-points of its own for the field's response): 13 s on 4 vCPUs (AMD EPYC).", "pydefect, finite-size charge corrections, 52 runs: 1 to 3 s each on 4 vCPUs, summing to 1.8 min.", "Its runs, timed or not, include those on the perfect crystal, and the semilocal search for the defect's structures."]}}